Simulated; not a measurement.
{"formula": "BaAgTeBr", "space_group": "P4/nmm", "property": "refractive index and optical absorption", "method": {"name": "r²SCAN+rVV10 by independent particles, moved to HSE06's gap, without excitons, local fields, phonons or spin–orbit coupling", "program": "dft", "known_error": "In our tests on 54 crystals with direct gaps over 1.2 eV, it missed the refractive index measured below the gap by 3% on average, while Abbe numbers were about a quarter too high, and absorption near the edge was often only half the measured."}, "notes": ["If p, d or f levels of Te form a band edge, spin–orbit coupling mixes them, which can brighten a weak or forbidden transition, though not one that parity forbids, and can shrink the spread between polarisations.", "The onsets share the error of HSE06's gap. In our tests on 80 compounds of Cu or Ag, HSE06 missed the measured gap by 0.35 eV on average, and was usually too narrow.", "The remaining notes are on the crystal's structure and ground state.", "r²SCAN+rVV10 puts Cu's and Ag's filled d levels too high, so such a compound's gap is typically 0.6 to 1.1 eV too narrow, and can close.", "With spin–orbit coupling a gap in r²SCAN+rVV10 is usually too narrow, so it needn't be nearer the real one than the gap without."], "caution": "Some of these results are doubtful; see the notes after them.", "values": {"refractive_index_at_long_wavelengths": 2.52, "electronic_permittivity": 6.33, "refractive_index_at_589_nm": 2.76, "refractive_index_at_589_nm_by_polarisation": {"across c": 2.84, "along c": 2.6}, "birefringence_at_long_wavelengths": 0.165, "birefringence_at_589_nm": 0.248, "abbe_number": null, "onset_of_direct_absorption_at_1_per_μm_eV": 2.62, "onset_above_band_gap_eV": 1.02, "onset_of_direct_absorption_at_10_per_μm_eV": 3.04, "direct_absorption_at_589_nm_per_μm": 0.15, "efficiency_of_an_ideal_solar_cell_0.5_μm_thick_by_direct_absorption_percent": 7.9}, "structure": {"origin_choice": 2, "cell": {"a": 4.932, "c": 9.918}, "sites": [["Ag", "2a", 0.75, 0.25, 0], ["Ba", "2c", 0.25, 0.25, 0.2926], ["Te", "2c", 0.25, 0.25, 0.8418], ["Br", "2b", 0.75, 0.25, 0.5]], "relaxed_in": "r²SCAN+rVV10", "starting_structure": "a calculated one from the Alexandria database"}, "ground_state": {"method": "r²SCAN+rVV10", "program": "dft", "energy_above_hull_meV_per_atom": 44, "magnetic_order": "none"}, "notes_on_the_results": {"notes": ["Every transition is moved up by 0.47 eV, which makes the least direct gap 1.60 eV, as in HSE06. That is also its band gap.", "The transition across r²SCAN+rVV10's least direct gap, at Γ, is forbidden or nearly so: its Kane energy 2|p|²/m is under 0.01 eV. The first transition at that point whose mean Kane energy is 1 eV or more lies 0.90 eV higher.", "Direct absorption that is under 1 per μm, but can still matter in a thick piece, begins at the least direct gap of 1.60 eV.", "Some polarisation reaches 1 per μm at 2.52 eV, and at 2.70 eV all of them do, a spread of 0.17 eV. By axis, it is first reached at 2.70 eV across c and 2.52 eV along c.", "Up to 9 eV, the mean ε₂, smoothed by 0.1 eV, has peaks of 9.0 at 3.9 eV and 5.4 at 7.2 eV.", "Light of 589 nm lies above the direct gap, so the index there is the real part of a complex one, which we haven't tested and which can change fast with the wavelength. The mean index rises by 0.2740 from 656 to 486 nm, for an Abbe number of 6.4, which doesn't count, since the crystal absorbs at or near those wavelengths.", "Sunlight (AM1.5G) offers 25.6 mA/cm² above the band gap of 1.60 eV, of which a film 500 nm thick on a mirror, with no reflection at its front, absorbs 6.8. With only the radiative loss of a perfect absorber with that gap, a film's efficiency would be 7.9%.", "Spin–orbit coupling, which is left out, narrows the least direct gap by 0.18 eV, and may move the onsets by as much. The absorption at 589 nm could then be much stronger."]}, "run_times": {"this_property": ["HSE06 single point (8 atoms, 64 k-points): 23 s on 16 vCPUs (Intel Xeon).", "r²SCAN+rVV10 single point with independent-particle optics (8 atoms, 64 k-points, 105 bands, k·p interpolation between the k-points): 72 s on 4 vCPUs (Intel Xeon).", "r²SCAN+rVV10 single point with independent-particle optics (8 atoms, 64 k-points, 1 k-point for the optics, 24 empty bands): 40 s on 4 vCPUs (Intel Xeon).", "Together these used 14 vCPU-minutes."]}}